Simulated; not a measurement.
{"formula": "PbCd3Cl8", "space_group": "R-3m", "property": "electric field gradients and quadrupole couplings", "method": {"name": "r²SCAN+rVV10", "program": "dft", "known_error": "In our tests on 74 crystals, 83 quadrupole couplings of various elements lay typically 10% from the measured ones, and within 25% four times in five, though small ones can be far off."}, "notes": ["The gradients are for atoms at rest. Vzz is the tensor's principal value of largest size. A coupling is the size of eQVzz/h, for the isotope's tabulated quadrupole moment Q (Stone, IAEA, INDC(NDS)-0833, 2021). A site's number counts its element's sites in the structure's order.", "Spin–orbit coupling is left out, which can move the gradients at and beside Pb. In our tests it moved some heavy elements' by next to nothing, and Bi's in Bi₂Se₃ by over half.", "We haven't compared a gradient at Pb with measurement, so the known error doesn't cover it.", "The remaining notes are on the crystal's structure and ground state.", "Without spin–orbit coupling, the gap in r²SCAN+rVV10 of a halide of Tl or Pb is typically about 10% too narrow."], "values": {"sites": {"Pb": {"Vzz_1e21_V_per_m2": 10.4, "asymmetry": 0.0}, "Cd": {"Vzz_1e21_V_per_m2": 3.54, "asymmetry": 0.59}, "Cl1": {"Vzz_1e21_V_per_m2": -4.32, "asymmetry": 0.0, "Vzz_axis": "along c", "isotope": "35Cl", "quadrupole_coupling_size_MHz": 8.54, "highest_NQR_line_MHz": 4.27}, "Cl2": {"Vzz_1e21_V_per_m2": 4.08, "asymmetry": 0.57, "Vzz_axis": "at right angles to c", "isotope": "35Cl", "quadrupole_coupling_size_MHz": 8.06, "highest_NQR_line_MHz": 4.25}}}, "structure": {"cell": {"a": 7.932, "c": 17.314}, "sites": [["Pb", "3a", 0, 0, 0], ["Cd", "9e", 0.5, 0, 0], ["Cl", "6c", 0, 0, 0.2509], ["Cl", "18h", 0.1538, 0.8462, 0.5833]], "relaxed_in": "r²SCAN+rVV10", "starting_structure": "a calculated one from the Alexandria database"}, "ground_state": {"method": "r²SCAN+rVV10", "program": "dft", "energy_above_hull_meV_per_atom": 41, "magnetic_order": "none"}, "notes_on_the_results": {"notes": ["By Löwdin's projections, Cl1's p orbital along the axis of Vzz holds 1.92 electrons, and the two across it 1.88 each on average; Cl2's p orbital along the axis of Vzz holds 1.85 electrons, and the two across it 1.86 each on average. These counts move charge from anions to cations, so they compare only between sites with like neighbours, and to about 0.03 electron. In our tests an imbalance of under 0.2 electron followed the gradient poorly."]}, "run_times": {"this_property": ["r²SCAN+rVV10 single point with electric field gradients (12 atoms, 5×5×5 k-mesh): 16 s on 4 vCPUs (Intel Xeon).", "r²SCAN+rVV10 single point (12 atoms, 5×5×5 k-mesh): 23 s on 4 vCPUs (Intel Xeon).", "Together these used 2.6 vCPU-minutes."]}}